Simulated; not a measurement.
{"formula": "Rb2GeCl5F", "space_group": "I4mm", "property": "effective masses", "method": {"name": "r²SCAN+rVV10 without spin–orbit coupling or phonons, as the bare bands' conductivity masses, averaged over each edge's carriers at 300 K", "program": "The DFT code and BoltzTraP2 26.3.1", "known_error": "In our tests against HSE06 with spin–orbit coupling, r²SCAN's mean masses were 8% off for the electrons of 12 semiconductors and 13% off for the holes of nine, which were mostly too light."}, "notes": ["A carrier's mass is the harmonic mean over directions.", "The distance to the next band is the least at one k-point, among the states within 0.1 eV of the edge.", "Values are capped at 50 mₑ. A heavier mass is only rough, and the interpolation's noise can make it far too light.", "The remaining notes are on the crystal's structure and ground state.", "The gap of a halide in r²SCAN+rVV10 is typically 25 to 35% too narrow, by our tests."], "structure": {"cell": {"a": 6.906, "c": 9.605}, "sites": [["Rb", "4b", 0, 0.5, 0], ["Ge", "2a", 0, 0, 0.2491], ["Cl", "2a", 0, 0, 0.4884], ["Cl", "8c", 0.2363, 0.2363, 0.2482], ["F", "2a", 0, 0, 0.0622]], "relaxed_in": "r²SCAN+rVV10", "starting_structure": "a calculated one from the Alexandria database"}, "values": {"electron_mass_mₑ": 0.59, "electron_masses_by_direction_mₑ": {"in the ab plane": 0.55, "along c": 0.67}, "electron_density_of_states_mass_mₑ": 0.57, "effective_density_of_conduction_states_at_300_K_per_cm3": 1.1e+19, "conduction_bottom_at": "Γ", "distance_to_the_next_conduction_band_eV": 3.52, "hole_mass_mₑ": 1.7, "hole_masses_by_direction_mₑ": {"in the ab plane": 1.1, "along c": "over 50"}, "hole_density_of_states_mass_mₑ": 3.3, "effective_density_of_valence_states_at_300_K_per_cm3": 1.5e+20, "valence_top_at": "Γ", "distance_to_the_next_valence_band_eV": 0.1}, "ground_state": {"method": "r²SCAN+rVV10", "program": "dft", "energy_above_hull_meV_per_atom": 21, "magnetic_order": "none"}, "notes_on_the_results": {"notes": ["Holes, whose edge lies at Γ: 1.14 mₑ in the ab plane and 110 along c, with a harmonic mean of 1.70. Their density-of-states mass, with all bands and valleys, is 3.31 mₑ. At the edge's own wavevector, the next band lies 0.19 eV lower. Among the states within 0.1 eV of the edge, that vertical distance falls to about 0.10 eV."]}, "run_times": {"this_property": ["r²SCAN+rVV10 single point with band energies (9 atoms, 75 k-points, bands at 30 k-points): 15 s on 4 vCPUs (Intel Xeon).", "r²SCAN+rVV10 single point with band energies, 4 runs (9 atoms, 75 k-points): from 15 s (bands at 320 k-points) to 18 s (bands at 153 k-points) on 16 vCPUs, summing to 67 s.", "BoltzTraP2, band interpolation and Boltzmann transport (9 atoms, 4 bands, 292 irreducible k-points): 5 s on 4 vCPUs (AMD EPYC).", "Together these used 19 vCPU-minutes."]}}